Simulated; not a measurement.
{"formula": "KPu2S6", "space_group": "Immm", "property": "magnetic ground state among collinear orders", "method": {"name": "r²SCAN", "program": "dft", "known_error": "On compounds of Ce, Yb and the actinides in our tests, it told rightly whether a magnet has a net moment or is an antiferromagnet in 29 of 41, and gave moments to 30 of 43 that have no magnetic order."}, "notes": ["The moments are spins alone, and a site's is that within a sphere whose radius is about 0.4 of its atom's shortest bond.", "A label such as S1 counts that element's sites, in the structure's order.", "The values with spin–orbit coupling rest on a further run, with no atom moved and the spins started along c. All the others leave it out. A small change in an actinide's spin doesn't show that the coupling matters little.", "The polarisation is averaged over about 0.1 eV.", "A partly filled 5f shell has several states in r²SCAN, and a calculation can end in one that is up to 0.1 eV per atom above the lowest, with another gap and another ranking of the magnetic orders.", "The moments on plutonium are the spins alone, without the orbital moment, which opposes the spin and is usually as large or larger. The real moments on plutonium, and their order, may be quite different, or they may vanish. With five 5f electrons plutonium's real moment is about 1 μB at most, and with six it is zero, so a larger spin here doesn't mean a larger real moment.", "r²SCAN can give a metal moments that are too large, or that the real one lacks, and can choose the wrong order."], "caution": "Some of these results are doubtful; see the notes after them.", "structure": {"cell": {"a": 4.046, "b": 5.457, "c": 20.224}, "sites": [["K", "2a", 0, 0, 0], ["Pu", "4j", 0.5, 0, 0.3145], ["S", "4i", 0, 0, 0.2208], ["S", "8l", 0, 0.1899, 0.3988]], "relaxed_in": "r²SCAN", "starting_structure": "a guess, made by putting other elements into another crystal's structure, and relaxing or resizing it with learned potentials"}, "values": {"magnetic_order": "ferromagnetic", "kind_of_order_is_decided_in_this_method": false, "net_moment_μB_per_formula_unit": 9.0, "magnetisation_T": 0.47, "site_moments_μB": {"Pu": 4.42, "S1": -0.1, "S2": -0.05}, "spin_polarisation_at_fermi_level_percent": 100, "whole_band_gap_of_the_insulating_spin_eV": 2.32, "with_spin_orbit": {"sizes_of_spin_moments_μB": {"Pu": 4.22}, "net_spin_moment_μB_per_formula_unit": 8.68}, "without_it_on_the_same_k_points": {"sizes_of_spin_moments_μB": {"Pu": 4.42}, "net_spin_moment_μB_per_formula_unit": 9.0}, "list_of_orders": [{"order": "parallel spins", "energy_meV_per_magnetic_atom": 0}, {"order": "spins opposed in none of the Pu–Pu pairs at 4.05 Å, none at 4.28 Å, none at 5.46 Å and all at 7.50 Å", "energy_meV_per_magnetic_atom": 0.1}, {"order": "spins opposed in none of the Pu–Pu pairs at 4.05 Å, all at 4.28 Å, none at 5.46 Å and all at 7.50 Å", "energy_meV_per_magnetic_atom": 3.4}, {"order": "spins opposed in none of the Pu–Pu pairs at 4.05 Å, half at 4.28 Å, all at 5.46 Å and none at 7.50 Å", "energy_meV_per_magnetic_atom": 4.2}]}, "ground_state": {"method": "r²SCAN", "program": "dft", "energy_above_hull_meV_per_atom": 0}, "notes_on_the_results": {"notes": ["By their coarse meshes of k-points, the list's energies can be several meV off.", "The magnetic order is undecided, since the lowest states are too close to rank with confidence. One of them has opposed spins and no net moment, and the values are for another. The pairs that S bridges at over 140° are Pu–S–Pu at 5.46 Å (151°).", "This is the lowest state found from 11 collinear starts. The list's distances and energies, per Pu, are from rougher runs with fewer k-points, on the structure relaxed from parallel spins. With the full k-points, and relaxed only where that promised a gain, the best other state lies 0.1 meV per Pu higher. The list leaves out further states, from +4.3 up.", "It is a half-metal, with its gap in the minority spin. r²SCAN puts the filled 5f levels of plutonium too high and the empty ones too low, which can close a gap, and then makes its magnetic order and spin polarisation unreliable."]}}